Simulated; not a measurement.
{"formula": "La6Sb3As2Te", "space_group": "C2/m", "property": "plasma frequency and Fermi velocity", "method": {"name": "r²SCAN+rVV10", "program": "The DFT code and BoltzTraP2 26.3.1", "known_error": "In our tests on 28 metals, its plasma frequencies missed the measured ones by 13% in the median and were mostly too high, most of all in the magnets Fe and FeSn, at 1.7 and 2.6 times the measured."}, "notes": ["BoltzTraP2 interpolated the bands from 176 irreducible k-points. The sums over the Fermi surface are at 300 K, without spin–orbit coupling. The plasma frequency is Drude's, unscreened. All electrons are taken to have one mean free path λ, which isn't calculated. Correlations that make electrons heavier are left out."], "structure": {"cell": {"a": 19.703, "b": 4.519, "c": 9.068, "beta": 103.15}, "sites": [["La", "4i", 0.1705, 0, 0.0756], ["La", "4i", 0.1704, 0, 0.5967], ["La", "4i", 0.4944, 0, 0.2413], ["Sb", "2a", 0, 0, 0], ["Sb", "4i", 0.3367, 0, 0.6668], ["As", "4i", 0.3326, 0, 0.1662], ["Te", "2c", 0, 0, 0.5]], "relaxed_in": "r²SCAN+rVV10", "starting_structure": "a calculated one from the Alexandria database"}, "values": {"plasma_frequency_eV": 2.62, "rms_fermi_velocity_1e5_m_per_s": 6.28, "resistivity_times_mean_free_path_1e-16_ohm_m2": 46.0, "lowest_plasma_frequency_eV": 2.24, "highest_plasma_frequency_eV": 2.87, "resistivity_times_mean_free_path_along_best_axis_1e-16_ohm_m2": 39.5, "resistivity_times_mean_free_path_along_worst_axis_1e-16_ohm_m2": 60.5}, "ground_state": {"method": "r²SCAN+rVV10", "program": "dft", "energy_above_hull_meV_per_atom": 20, "magnetic_order": "none"}, "notes_on_the_results": {"notes": ["The plasma frequency is 2.87 eV along b, 2.72 normal to the ab plane and 2.24 along a, with a root mean square of 2.62. On their own k-mesh, these sums have 0.22 states per eV and atom at the Fermi level.", "The resistivity times λ is 39.5 × 10⁻¹⁶ Ω m² along b, 42.7 at 4° from the normal to the ab plane and 60.5 at 4° from a, with a harmonic mean of 46.0."]}, "run_times": {"this_property": ["r²SCAN+rVV10 single point with band energies, 3 runs (12 atoms, 135 k-points): from 20 s (bands at 58 k-points) to 67 s (bands at 320 k-points) on 16 vCPUs (AMD EPYC), summing to 1.9 min.", "BoltzTraP2, band interpolation and Boltzmann transport, 2 runs (12 atoms, 3 bands): 4 s (58 irreducible k-points) and 4 s (176 irreducible k-points) on 4 vCPUs (AMD EPYC).", "Together these used 30 vCPU-minutes."]}}